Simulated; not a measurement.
{"formula": "ZnSc2S4", "space_group": "Fd-3m", "property": "point defect", "of": {"defect": "interstitial S"}, "method": {"name": "r²SCAN supercell at one k-point, searched from several starting structures in PBEsol, corrected for its size, and set against HSE06's band edges", "program": "VASP 6.6.1, with our DFT code for the band edges and the permittivity, and pydefect 0.10.1 for the correction", "known_error": "This sort of defect wasn't checked systematically, but donors' levels deeper than 0.1 eV were 0.4 eV from measured ones on average, and anion vacancies' 0.6 eV; formation energies were 0.5 eV off for Schottky and Frenkel pairs, nearly all in halides, and a like calculation of neutral oxygen vacancies was 0.8 eV off."}, "caution": "Some of these results are doubtful; see the notes after them.", "values": {"host_band_gap_eV": 1.57, "stable_charges": [2, 1, 0], "transition_levels": [{"charges": "+2/+1", "above_valence_band_eV": 0.24, "below_conduction_band_eV": 1.33}, {"charges": "+1/0", "above_valence_band_eV": 0.44, "below_conduction_band_eV": 1.13}], "formation_energy_with_fermi_level_at_valence_band_top_eV": {"+2": 1.19, "+1": 1.43, "0": 1.87}, "formation_energy_with_fermi_level_in_mid_gap_eV": 1.87, "growth_for_these_energies": {"favours_the_defect": "most", "chemical_potentials_from_elements_at_0_K_eV": {"S": 0.0}, "in_equilibrium_with": ["elemental S"]}, "opposite_growth": {"chemical_potentials_from_elements_at_0_K_eV": {"S": -1.92}, "in_equilibrium_with": ["solid Sc₂S₃ from the Materials Project", "solid Sc₃S₄ (structure by analogy)"], "adds_to_formation_energy_eV": 1.92}, "unpaired_electrons": {"+2": 0, "+1": 1, "0": 0}, "capture_of_a_carrier": {"charge_before": 1, "captures": "electron", "zero_phonon_line_eV": 1.13, "relaxation_energy_eV": 0.45, "mean_phonon_energy_meV": 34, "huang_rhys_factor": 13.0, "classical_barrier_to_nonradiative_capture_eV": 0.26, "emission_peak_if_radiative_eV": 0.69, "emission_width_at_300_K_eV": 0.38}}, "structure": {"origin_choice": 2, "cell": {"a": 10.491}, "sites": [["Zn", "8a", 0.125, 0.125, 0.125], ["Sc", "16d", 0.5, 0.5, 0.5], ["S", "32e", 0.2545, 0.2545, 0.2545]], "relaxed_in": "r²SCAN", "starting_structure": "a calculated one from the Materials Project"}, "ground_state": {"method": "r²SCAN", "program": "our DFT code", "energy_above_hull_meV_per_atom": 3, "magnetic_order": "none"}, "notes_on_the_results": {"notes": ["Charges from +2 to −2 were calculated, in a supercell of 56 atoms whose images lie 10.5 Å apart. There, at one mean-value k-point, away from Γ, VASP relaxed 16 defect structures with PBEsol, and then, with r²SCAN, the best at each charge that the defect held. A relaxation stops, often at its first step in the second functional, once it is predicted to gain under 4 meV more in the first or 8 meV in the second, and that gain is counted. One that runs out of steps may have up to 50 meV left. The size correction (after Kumagai and Oba) uses a static permittivity of 15.4.", "Aligned by the mean electrostatic potential, HSE06's valence-band top lies 0.35 eV below r²SCAN's, and its conduction-band bottom 0.28 eV above r²SCAN's, whose gap is 0.94 eV with the supercell's settings. Unless it is said below, a deep level stays put while those edges move, so its depth changes by that edge's shift.", "At a charge of 0, it has 1 S at 2.09 Å and 1 Sc at 2.50 Å, and one S atom has moved 1.1 Å away from it. At a charge of +1, with one unpaired electron and 61% of the atoms' spin on two S, it has 1 S at 2.03 Å, and one S atom has moved 1.1 Å away from it. At a charge of +2, it has 2 S at 2.09 Å, and one Zn atom has moved 2.0 Å away from it.", "These energies put the crystal 3 meV per atom above its competing phases of other formulas, which is within the functional's error, so it is taken as level with them, which narrows the chemical potentials' range or fixes them.", "At a charge of +1 the defect can capture an electron from the conduction-band bottom, which frees 1.13 eV. The atoms then move, by 2.2 amu^½ Å in mass-weighted distance, and give 0.45 eV to phonons, so the emission peaks at 0.69 eV. Of that relaxation, 0.14 eV is the correction for the cell's size, mostly for the ions' polarisation beyond it. The motion and its forces are only those within the cell. By the forces that set off that motion, the phonons' mean energy is 34 meV, and so the Huang–Rhys factor is 13. That makes the band 0.29 eV wide at half its height in the cold, and 0.38 eV at 300 K. The two states' parabolas cross 0.26 eV up, which is the classical barrier to capture without light. Any error in HSE06's gap passes into these energies. Stiff modes rule the phonons' mean energy, so the Huang–Rhys factor is a lower bound. In our tests in GaN, this method's emission peaks were 0.15 to 0.9 eV too low.", "That near the valence-band top, and at so high a charge, (+2/+1) may not lie in the gap at all, given the error of the correction for the cell's size.", "With the Fermi level at the valence-band top, the formation energy is 8.36 eV at a charge of −2. By these runs that charge is never stable, and in a larger cell the defect may not keep it.", "The level (+2/+1) lies inside r²SCAN's own valence band, and would leave the gap if it moved with that edge to HSE06's. The charge +1 is stable by only 0.10 eV, which is within this method's error, so it may not be stable at all. Each charge's spin was chosen at a k-point that splits degenerate levels, and in PBEsol unless another came close there, so a higher one may be the true one. Only its likeliest places were calculated, so a lower one may have been missed. At a charge of +2 it has pushed one Zn so far that it may have taken that atom's site, and left that atom as the interstitial. The two may then cost less apart. Only the nearest neighbours are listed, so longer bonds may be left out.", "The remaining notes are on the crystal's structure and ground state.", "Learned potentials relaxed some other structures of this formula and put them higher, and DFT didn't calculate them, so one may still be lower.", "At its size, the gap in r²SCAN is typically 20 to 40% too narrow, by our tests, and can be under half the real one."]}, "run_times": {"this_property": ["Our DFT code, r²SCAN single point (14 atoms, 3×3×3 k-mesh): 7 s on 4 vCPUs (AMD EPYC).", "Our DFT code, HSE06 single point (14 atoms, 4×4×4 k-mesh): 33 s on 16 vCPUs (AMD EPYC).", "Our DFT code, r²SCAN single point with band energies (14 atoms, 4×4×4 k-mesh, bands at 4 k-points): 10 s on 4 vCPUs (AMD EPYC).", "Our DFT code, r²SCAN DFPT Γ-point phonons, permittivity and Born charges with their ground state (14 atoms, 5×5×5 k-mesh, further k-points of its own for the field's response): 49 s on 16 vCPUs (AMD EPYC).", "pydefect, finite-size charge corrections, 15 runs: 2 to 3 s each on 4 vCPUs, summing to 33 s.", "Its runs, timed or not, include those on the perfect crystal, and any on an element, but not those behind its hull of competing phases."]}}